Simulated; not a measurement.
{"material": "amorphous SiO₂/largely crystalline HfO₂ with an oxide layer of 75% Lu and 25% La", "family": "dipole layers between amorphous silica and largely crystalline hafnia", "design": {"dopant": "La", "codopant": "Lu", "share": 75}, "added_cations_1e14_per_cm2": {"La": 1.81, "Lu": 5.44}, "method": "Learned potentials made this structure. NEP89 quenched the two films, and PET-MAD relaxed them, and then, with every mass set to 25 u, melted the middle of the stack at 5000 K, held it at 3200 K for 4.5 ps, cooled it to 1400 K in 9 ps and then to 100 K, and relaxed it. r²SCAN at 500 eV (PAW, Γ point, dipole correction) then relaxed it for up to 12 steps, towards 0.12 eV/Å. Atoms tagged 0 stayed where the potentials put them, and those tagged 2 moved as one body. The undoped stacks' and crystalline oxides' values were calculated beforehand in the DFT code, with the same PAW files. A threshold shift is the vacuum step of a blank, which is the same stack with a layer of HfO₂, less this stack's.", "check_against_measurements": "This method missed its check: for six elements, differences between mean shifts were 0.32 V off, where 0.25 was allowed and predicting no change gives 0.44. That supports a large change's direction, and not its size. The other quantities are unchecked. No measured shift was compared for Lu.", "limits": "There is no silicon channel, gate metal or fixed charge, and the layer was put at the interface by hand. The potentials have no explicit long-range electrostatics. PET-MAD's energies favour large dipoles more than r²SCAN's do, so it probably exaggerates differences between layers. The slab's free faces can set its gap. The melt's height is fixed by an assumed volume for each oxide, which the added thickness mostly repeats.", "note": "This is one small glass. Its step scatters from glass to glass by 0.6 to 1.2 V, depending on the layer, so only the mean of many is a prediction. A state's shares are as the DFT code divides it among the atoms, and another division would give other shares.", "zero_of_the_shifts": "The blank only adds HfO₂ to HfO₂, which should shift nothing, yet its vacuum step lies 0.26 ± 0.05 V from that of the stack with no layer, for an unknown cause. So the zero of these shifts is unsure by about that much, and those from the blank were mostly more negative than the measured ones.", "threshold_shift_of_all_cells_V": {"mean": -0.294, "standard_error": 0.073, "cells": 128, "mean_from_the_stack_with_no_layer": -0.029}, "r2SCAN": {"vacuum_step_hafnia_less_silica_eV": -1.863, "slab_gap_eV": 3.45, "highest_filled_state_shares": {"O": 0.94, "Si": 0.01, "Hf": 0.01, "Lu": 0.04, "La": 0.0}, "lowest_empty_state_shares": {"O": 0.39, "Si": 0.0, "Hf": 0.6, "Lu": 0.0, "La": 0.0}, "threshold_shift_V": 0.255, "largest_force_left_eV_per_angstrom": 0.053, "dopants": {"La": {"effective_coordination_number": 5.92, "oxygen_bond_angstrom": 2.49, "share_of_its_oxygens_on_Si": 0.38, "share_of_its_oxygens_on_Hf": 0.62}, "Lu": {"effective_coordination_number": 5.32, "oxygen_bond_angstrom": 2.225, "share_of_its_oxygens_on_Si": 0.41, "share_of_its_oxygens_on_Hf": 0.63}}, "Si_O_Si_bridges": 41, "oxygens_on_one_Si": 14, "O_O_bonds": 0}, "structure_from_the_learned_potentials": {"cell_angstrom": [10.5, 10.5, 29.0], "elements": "O O O Si O Si O Si O O O Si Si O Si O Si O O Si O O O Si Si O O O Si Si O Si O Si O Si O Si O Si O O Si O Si O O O O Si O O O O O O O O O O Si O Si O Si O O O O O Si O Hf Hf O Hf O O O O O O Hf O Hf Hf O Hf O Hf O O O O O Hf Hf Hf O O Hf O Hf O O O O Hf Hf O O O Hf O O O Hf O O Hf O O O Hf O O O O O O Hf O Hf O O O Hf O O Hf O O Hf O O O O Lu Lu O O O La Lu Lu Lu Lu O La O O O O O", "tags": "11101001101000111110100100000011100101010110010010110101001111001000111022211212212212111122111211121212112121212212112221222121211121221212122111111111111111111111", "positions_angstrom": [[2.391, 5.505, 9.624], [3.157, 9.295, 17.808], [4.575, 0.374, 9.719], [3.048, 6.274, 8.361], [6.377, 0.086, 11.654], [3.704, 4.766, 5.896], [3.866, 1.414, 7.406], [2.521, 10.163, 11.607], [7.529, 10.078, 17.715], [5.513, 8.206, 5.281], [6.029, 6.128, 9.953], [8.765, 9.824, 6.214], [5.03, 0.634, 8.223], [2.208, 0.648, 5.457], [9.948, 7.329, 10.632], [1.581, 9.599, 12.782], [5.674, 7.354, 8.95], [8.863, 9.989, 11.258], [8.413, 1.666, 9.773], [8.962, 6.721, 6.405], [2.424, 7.981, 15.636], [8.94, 5.704, 7.685], [10.147, 10.12, 5.369], [3.51, 4.618, 14.793], [7.987, 1.631, 8.2], [7.657, 6.452, 5.434], [0.04, 3.918, 8.842], [5.44, 9.821, 7.332], [5.764, 9.775, 5.724], [8.961, 4.293, 8.481], [7.312, 8.606, 13.102], [5.253, 9.849, 10.778], [0.088, 0.446, 9.456], [3.611, 1.467, 5.806], [2.461, 5.691, 5.293], [3.694, 8.738, 16.319], [8.666, 0.412, 7.404], [7.693, 10.011, 12.414], [1.766, 6.825, 7.54], [0.907, 9.618, 9.076], [6.324, 6.992, 7.478], [8.067, 4.502, 9.804], [1.201, 2.375, 11.995], [6.371, 1.542, 8.273], [6.106, 6.777, 5.873], [10.272, 1.562, 11.77], [8.414, 3.063, 7.551], [5.112, 5.533, 5.47], [2.172, 9.667, 10.082], [1.471, 6.856, 5.931], [5.936, 8.679, 9.875], [0.1, 8.283, 9.495], [4.819, 0.511, 5.129], [10.306, 8.854, 14.778], [8.879, 8.308, 6.81], [2.398, 5.453, 13.854], [3.632, 4.993, 7.516], [3.628, 3.132, 5.483], [10.17, 7.668, 12.198], [0.062, 5.834, 10.566], [9.5, 0.796, 10.557], [4.026, 9.537, 11.802], [1.202, 9.896, 5.876], [1.726, 8.403, 5.396], [7.496, 5.798, 10.629], [1.096, 9.805, 7.48], [4.09, 7.516, 8.559], [7.354, 10.024, 5.397], [4.019, 3.187, 14.28], [1.419, 3.615, 11.034], [0.998, 4.711, 9.935], [10.402, 6.494, 5.663], [4.146, 9.402, 23.437], [9.403, 9.397, 23.449], [5.292, 0.649, 23.871], [3.665, 9.434, 19.705], [1.631, 4.106, 20.154], [0.366, 2.397, 22.052], [6.81, 7.473, 20.287], [5.618, 5.901, 22.052], [5.289, 4.152, 23.866], [4.003, 7.255, 19.666], [4.142, 5.899, 23.436], [8.148, 2.398, 21.866], [7.558, 9.353, 19.55], [1.484, 0.649, 22.334], [6.787, 4.428, 20.319], [0.255, 9.431, 19.709], [1.666, 2.356, 18.147], [5.508, 5.845, 19.681], [0.369, 9.399, 22.054], [8.144, 5.901, 21.865], [0.873, 2.806, 13.525], [6.169, 1.303, 16.21], [3.961, 4.578, 19.318], [1.478, 7.648, 22.33], [0.795, 4.388, 14.786], [0.365, 3.922, 18.253], [9.306, 0.252, 19.895], [2.852, 0.654, 23.81], [6.378, 6.048, 16.181], [0.046, 7.644, 23.864], [2.375, 5.999, 19.669], [5.288, 7.65, 23.867], [5.131, 7.923, 16.434], [6.914, 0.774, 20.217], [8.107, 0.65, 23.827], [5.806, 0.986, 18.284], [4.143, 2.399, 23.439], [5.542, 9.468, 19.064], [2.891, 5.896, 21.847], [7.834, 7.325, 15.577], [1.48, 4.147, 22.332], [2.897, 9.41, 21.849], [9.651, 2.171, 18.088], [5.624, 9.402, 22.057], [3.173, 2.575, 19.456], [1.488, 7.796, 20.234], [2.849, 4.15, 23.805], [9.4, 2.395, 23.449], [0.364, 5.896, 22.049], [7.101, 2.532, 18.376], [8.103, 7.65, 23.822], [6.734, 4.15, 22.348], [0.045, 4.146, 23.866], [2.394, 1.298, 11.773], [2.896, 2.397, 21.848], [8.22, 0.427, 13.623], [2.849, 7.651, 23.799], [4.246, 10.055, 15.483], [8.475, 2.18, 19.752], [7.607, 5.596, 12.204], [9.398, 5.895, 23.448], [9.212, 7.998, 19.226], [8.102, 4.148, 23.822], [8.152, 9.407, 21.866], [0.503, 0.946, 17.049], [0.05, 0.646, 23.869], [4.234, 2.204, 17.746], [6.738, 0.65, 22.351], [1.693, 0.283, 20.13], [5.623, 2.4, 22.058], [6.733, 7.65, 22.349], [9.415, 4.122, 19.624], [10.128, 4.07, 16.395], [7.335, 4.44, 15.708], [6.772, 5.97, 18.162], [10.438, 0.339, 13.986], [3.777, 1.672, 15.678], [0.374, 9.586, 17.733], [4.671, 5.555, 15.333], [0.989, 5.897, 18.221], [6.696, 9.623, 15.441], [7.99, 2.602, 16.386], [1.408, 7.655, 13.768], [8.564, 6.937, 13.487], [8.464, 5.992, 19.759], [8.379, 7.147, 10.259], [10.166, 7.598, 16.611], [4.236, 0.92, 19.854], [1.701, 0.957, 15.519], [10.407, 6.178, 14.568], [2.379, 4.164, 15.977], [9.54, 1.163, 15.74]]}, "structure_after_r2SCAN": {"cell_angstrom": [10.5, 10.5, 29.0], "elements": "O O O Si O Si O Si O O O Si Si O Si O Si O O Si O O O Si Si O O O Si Si O Si O Si O Si O Si O Si O O Si O Si O O O O Si O O O O O O O O O O Si O Si O Si O O O O O Si O Hf Hf O Hf O O O O O O Hf O Hf Hf O Hf O Hf O O O O O Hf Hf Hf O O Hf O Hf O O O O Hf Hf O O O Hf O O O Hf O O Hf O O O Hf O O O O O O Hf O Hf O O O Hf O O Hf O O Hf O O O O Lu Lu O O O La Lu Lu Lu Lu O La O O O O O", "tags": "11101001101000111110100100000011100101010110010010110101001111001000111022211212212212111122111211121212112121212212112221222121211121221212122111111111111111111111", "positions_angstrom": [[2.39, 5.5, 9.624], [2.937, 9.2, 17.808], [4.556, 0.348, 9.707], [3.048, 6.274, 8.361], [6.336, 0.087, 11.638], [3.704, 4.766, 5.896], [3.866, 1.414, 7.406], [2.505, 10.085, 11.579], [7.244, 10.064, 17.685], [5.513, 8.206, 5.281], [6.004, 6.104, 9.939], [8.765, 9.824, 6.214], [5.03, 0.634, 8.223], [2.208, 0.648, 5.457], [9.928, 7.269, 10.614], [1.559, 9.52, 12.748], [5.672, 7.341, 8.945], [8.822, 9.95, 11.253], [8.424, 1.649, 9.77], [8.962, 6.721, 6.405], [2.28, 7.915, 15.619], [8.94, 5.704, 7.685], [10.147, 10.12, 5.369], [3.573, 4.56, 14.543], [7.987, 1.631, 8.2], [7.657, 6.452, 5.434], [0.04, 3.918, 8.842], [5.44, 9.821, 7.332], [5.764, 9.775, 5.724], [8.961, 4.293, 8.481], [7.233, 8.559, 13.05], [5.234, 9.822, 10.758], [0.081, 0.375, 9.481], [3.611, 1.467, 5.806], [2.461, 5.691, 5.293], [3.529, 8.692, 16.325], [8.666, 0.412, 7.404], [7.634, 9.972, 12.389], [1.766, 6.825, 7.54], [0.896, 9.558, 9.066], [6.324, 6.992, 7.478], [8.059, 4.479, 9.803], [1.207, 2.314, 11.961], [6.371, 1.542, 8.273], [6.106, 6.777, 5.873], [10.265, 1.506, 11.772], [8.414, 3.063, 7.551], [5.112, 5.533, 5.47], [2.174, 9.581, 10.056], [1.471, 6.856, 5.931], [5.951, 8.666, 9.866], [0.089, 8.219, 9.479], [4.819, 0.511, 5.129], [10.206, 8.775, 14.684], [8.879, 8.308, 6.81], [2.386, 5.42, 13.732], [3.632, 4.993, 7.516], [3.628, 3.132, 5.483], [10.118, 7.623, 12.18], [0.074, 5.783, 10.601], [9.48, 0.749, 10.556], [4.014, 9.476, 11.781], [1.202, 9.896, 5.876], [1.726, 8.403, 5.396], [7.463, 5.766, 10.62], [1.096, 9.805, 7.48], [4.09, 7.516, 8.559], [7.354, 10.024, 5.397], [4.054, 3.118, 14.024], [1.441, 3.538, 10.982], [1.011, 4.68, 9.932], [10.402, 6.494, 5.663], [3.859, 9.37, 23.425], [9.116, 9.365, 23.437], [5.006, 0.617, 23.859], [3.417, 9.392, 19.701], [1.363, 4.087, 20.147], [0.08, 2.365, 22.04], [6.548, 7.446, 20.283], [5.331, 5.869, 22.04], [5.002, 4.12, 23.854], [3.735, 7.228, 19.706], [3.855, 5.867, 23.424], [7.862, 2.365, 21.854], [7.296, 9.322, 19.525], [1.197, 0.617, 22.322], [6.492, 4.395, 20.308], [-0.014, 9.419, 19.683], [1.447, 2.35, 18.16], [5.249, 5.822, 19.658], [0.083, 9.367, 22.042], [7.857, 5.869, 21.853], [0.897, 2.78, 13.481], [5.957, 1.313, 16.146], [3.692, 4.572, 19.298], [1.192, 7.616, 22.318], [0.841, 4.314, 14.772], [0.11, 3.859, 18.32], [9.018, 0.212, 19.893], [2.566, 0.622, 23.797], [6.282, 6.055, 16.152], [-0.241, 7.612, 23.852], [2.11, 5.98, 19.664], [5.002, 7.618, 23.855], [4.954, 7.854, 16.425], [6.634, 0.739, 20.203], [7.82, 0.618, 23.815], [5.55, 0.942, 18.241], [3.856, 2.367, 23.426], [5.283, 9.432, 19.066], [2.605, 5.864, 21.835], [7.731, 7.332, 15.577], [1.193, 4.115, 22.319], [2.611, 9.378, 21.837], [9.403, 2.13, 18.099], [5.337, 9.37, 22.045], [2.958, 2.56, 19.425], [1.19, 7.754, 20.22], [2.562, 4.118, 23.793], [9.114, 2.363, 23.436], [0.077, 5.864, 22.036], [6.846, 2.474, 18.345], [7.817, 7.618, 23.81], [6.447, 4.118, 22.336], [-0.241, 4.114, 23.854], [2.38, 1.218, 11.736], [2.609, 2.365, 21.836], [8.143, 0.374, 13.61], [2.563, 7.619, 23.787], [4.081, 10.036, 15.549], [8.189, 2.143, 19.743], [7.552, 5.587, 12.201], [9.111, 5.863, 23.436], [8.953, 7.982, 19.194], [7.816, 4.116, 23.81], [7.866, 9.375, 21.854], [0.331, 0.976, 17.004], [-0.237, 0.614, 23.857], [3.998, 2.184, 17.71], [6.451, 0.618, 22.339], [1.41, 0.256, 20.134], [5.336, 2.367, 22.046], [6.446, 7.618, 22.337], [9.118, 4.083, 19.647], [10.227, 3.838, 16.351], [7.341, 4.46, 15.85], [6.524, 5.965, 18.159], [10.356, 0.28, 13.961], [3.656, 1.734, 15.58], [0.169, 9.623, 17.72], [4.749, 5.519, 15.031], [0.724, 5.842, 18.199], [6.524, 9.606, 15.39], [7.807, 2.515, 16.365], [1.361, 7.556, 13.691], [8.522, 6.916, 13.492], [8.201, 5.98, 19.731], [8.368, 7.09, 10.226], [10.117, 7.596, 16.567], [3.973, 0.891, 19.82], [1.555, 0.942, 15.496], [10.386, 6.088, 14.575], [2.537, 4.038, 15.795], [9.372, 1.09, 15.711]]}, "run_times": ["melt and quench of 2 cells with the learned potential PET-MAD, 64 runs (164 atoms): 2,063 to 4,478 s each on 4 vCPUs (AMD EPYC, Intel Xeon).", "r²SCAN relaxation, 128 runs (164 atoms): 134 to 1,118 s each on 16 vCPUs (AMD EPYC, Intel Xeon).", "HSE06 single point, 4 runs (164 atoms): 460 to 933 s each on 16 vCPUs (AMD EPYC, Intel Xeon)."]}